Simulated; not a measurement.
{"formula": "HgSe", "space_group": "P3_221", "property": "point defect", "of": {"defect": "In on Hg's site"}, "method": {"name": "HSE06 supercell at one k-point, with the atoms held where r²SCAN+rVV10 left them after a search in PBEsol, and corrected for its size", "program": "VASP 6.6.1, with our DFT code for the band gap and the permittivities, and pydefect 0.10.1 for the correction", "known_error": "Twenty donors' levels were 0.13 eV from measured ones on average, but the eight deeper than 0.1 eV were 0.3 off and the worst 1.2."}, "notes": ["Charges from +1 to −1 were calculated, in a supercell of 54 atoms whose images lie 12.3 Å apart. There, at one mean-value k-point, away from Γ, VASP relaxed ten defect structures with PBEsol, and then, with r²SCAN+rVV10, the best at each charge that the defect held. A relaxation stops, often at its first step in the second functional, once it is predicted to gain under 4 meV more in the first or 8 meV in the second, and that gain is counted. One that runs out of steps may have up to 50 meV left. The size correction (after Kumagai and Oba) uses a static permittivity of 20 to 29 by axis.", "Only the nearest neighbours are listed, so longer bonds may be left out.", "A shallow level's depth isn't the hybrid's own, since the model takes its mass and permittivity from the study in r²SCAN.", "The remaining notes are on the crystal's structure and ground state.", "Without spin–orbit coupling, a narrow gap in r²SCAN+rVV10 of a compound of Sb, Te, Hg or Tl can be too wide as well as too narrow."], "caution": "Some of these results are doubtful; see the notes after them.", "values": {"host_band_gap_eV": 1.42, "stable_charges": [1, 0], "further_charges_may_be_stable": true, "transition_levels": [{"charges": "+1/0", "above_valence_band_eV": 1.41, "below_conduction_band_eV": 0.01, "kind": "shallow donor"}]}, "structure": {"cell": {"a": 4.299, "c": 9.793}, "sites": [["Hg", "3a", 0.3041, 0, "2/3"], ["Se", "3b", 0.4857, 0, "1/6"]], "relaxed_in": "r²SCAN+rVV10", "starting_structure": "a calculated one from the Materials Project"}, "ground_state": {"method": "r²SCAN+rVV10", "program": "our DFT code", "energy_above_hull_meV_per_atom": 0, "magnetic_order": "none"}, "notes_on_the_results": {"notes": ["VASP then ran HSE06 on two of the defect's structures and on the perfect cell, with the atoms held. Those are the states that were stable in r²SCAN or might become so, and the hybrid hasn't tested any other charge. The valence-band top is the perfect cell's highest level, moved by r²SCAN's step from its k-point to the true top, and the gap of 1.4 eV is HSE06's by our DFT code. These values leave out spin–orbit coupling, which narrows the ground state's gap by 0.02 eV.", "As the Fermi level rises through the gap, the defect's charge goes from +1 to 0. (+1/0) is shallow: no deeper state of its electron was found, and a hydrogen-like model with a calculated band mass of 0.57 free-electron masses binds it by roughly 0.015 eV. No negative state was found to be stable in the gap.", "Counting from the valence-band top, the study from r²SCAN+rVV10's energies, in the same gap, has (+1/0) shallow, about 0.015 eV from the conduction-band bottom by a hydrogen-like model.", "At a charge of +1, it has 4 Se at 2.58 to 2.73 Å, where Hg had 2 Se at 2.52 Å, and lies 0.3 Å off the site.", "In HSE06 some of the charge is in a band at a charge of 0, so that state is left out.", "At a charge of −1 the extra electrons spread widely from each of the search's usual starting structures that settled in PBEsol, whose conduction band lies too low. So four distorted starting structures were relaxed again at a k-point where that band lies 0.48 eV higher. None gave a settled structure with those electrons localised in the gap. A DX centre isn't ruled out.", "These further numbers aren't settled. A state at a charge of 0 isn't counted, since some of the charge is in a band. If it is counted, then by HSE06's own states, at +1 and 0, (+1/0) lies 0.28 eV inside the conduction band. The energy of so spread an electron depends on the cell. At its one k-point, the perfect crystal's lowest empty level lies 0.48 eV above the conduction-band bottom, and the electron gains up to 0.09 eV by exchange with itself."]}, "run_times": {"this_property": ["Our DFT code, r²SCAN single point, 2 runs (6 atoms): 6 s (81 k-points) and 8 s (243 k-points) on 4 vCPUs.", "Our DFT code, r²SCAN single point with band energies, 5 runs (6 atoms): from 3 s (81 k-points, bands at 19 k-points) to 16 s (81 k-points, bands at 69 k-points) on 4 vCPUs, summing to 39 s.", "Our DFT code, HSE06 single point with band energies (6 atoms, 144 k-points, bands at 2 k-points): 47 s on 16 vCPUs (AMD EPYC).", "Our DFT code, r²SCAN DFPT Γ-point phonons, permittivity and Born charges with their ground state (6 atoms, 196 k-points, further k-points of its own for the field's response): 79 s on 4 vCPUs (AMD EPYC 9R45).", "pydefect, finite-size charge corrections, 10 runs: 2 to 3 s each on 4 vCPUs (Intel Xeon), summing to 22 s.", "Its runs, timed or not, include those on the perfect crystal, and the semilocal search for the defect's structures."]}}